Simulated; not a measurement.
{"formula": "CoIrAsO6", "space_group": "P-31c", "property": "lattice thermal conductivity", "of": {"temperature_K": 300}, "method": {"name": "the phonons' Boltzmann equation with three-phonon, four-phonon and isotope scattering but none by electrons or spins, and wave-like tunnelling between branches, on forces from r²SCAN+U", "program": "The DFT code, phono3py 4.13 and FourPhonon 1.3, with our own scripts for the force constants", "known_error": "In our test on six metals, against the lattice's part in published calculations that have the electrons' scattering, three came within 15% and three were about 2 to 4 times too high, and four carbides and nitrides that we checked for their high values were 4 to 9 times too high."}, "notes": ["The conductivity is a mean over directions, for the perfect lattice as it is at 0 K, whether or not that survives to this temperature.", "The force constants were fitted to the forces in 78 randomly displaced supercells, without the long-range forces of Born charges, which need a gap.", "The forces are those of the ferrimagnetic state that was calculated, at 0 K. Heat that the spins carry is left out, and so is their scattering of phonons. That scattering would lower the lattice's part, above all where the spins are disordered.", "The strongest bonds set the cubic forces' share, which says little of a loosely held atom.", "The carriers' medians are weighted by the heat that each mode carries, and that of the free path needn't be the product of the other two. These medians follow whichever modes still carry the heat, so more scattering can raise them.", "Branches are counted from the lowest at each wavevector.", "The phonons' mesh has 405 wavevectors, and a listed mode's share of the heat is that of all its equivalent wavevectors together. The modes nearest Γ also stand for the longer waves that the mesh misses, so their shares, and those of the lowest frequencies, depend on the mesh.", "Tunnelling between branches is in the conductivity, and is left out of the shares of the heat and of the medians.", "The crystal is taken as perfectly ordered, and any mixing of its elements on one kind of site, as in a solid solution, would usually lower the conductivity, and greatly if their masses differ widely.", "The heat capacity and the diffusivity too are the vibrations' alone.", "The supercells' electrons are smeared by 0.2 eV, which weakens any anomaly that comes from the Fermi surface.", "Wavevectors q are in the reciprocal axes of the conventional cell.", "The values leave out spin–orbit coupling.", "The remaining notes are on the crystal's structure and ground state.", "The magnetic orders were compared without spin–orbit coupling, which is strong on Ir, and can change which is lowest.", "r²SCAN+U can choose the wrong magnetic order, or give one to a crystal that really has none."], "caution": "Some of these results are doubtful; see the notes after them.", "values": {"conductivity_W_per_m_K": 10, "conductivity_by_axis_W_per_m_K": {"a": 12, "b": 12, "c": 6.5}, "isotopically_pure_conductivity_W_per_m_K": 10, "conductivity_in_100_nm_grains_W_per_m_K": 5.9, "conductivity_by_axis_within_one_100_nm_grain_W_per_m_K": {"a": 7.0, "b": 7.0, "c": 3.9}, "frequency_below_which_heat_is_carried_in_100_nm_grains_cm-1": {"50%": 90, "90%": 253}, "percent_of_heat_by_the_lowest_three_branches_in_100_nm_grains": 54, "lattice_thermal_diffusivity_mm2_per_s": 3.5, "isochoric_heat_capacity_MJ_per_m3_K": 2.91, "heat_carriers": {"median_free_path_nm": 54, "median_speed_km_per_s": 3.1, "median_lifetime_ps": 15, "percent_of_heat_capacity_that_carries_half_the_heat": 0.76}, "frequency_below_which_heat_is_carried_cm-1": {"50%": 68, "90%": 159}, "percent_of_heat_by_frequency_cm-1": {"0 to 50": 22, "50 to 100": 51, "100 to 150": 16, "150 to 200": 4, "200 to 250": 1, "250 to 300": 3, "over 300": 3}, "percent_of_heat_by_branch": {"1": 17, "2": 28, "3": 22, "4": 7, "5": 11, "6": 5, "7 to 54": 11}, "modes_that_carry_the_most_heat": [{"branch": 2, "at": "q = (1/9, 0, 0)", "equivalent_wavevectors": 6, "frequency_cm-1": 30, "speed_km_per_s": 3.4, "lifetime_ps": 130, "percent_of_heat": 9.5}, {"branch": 3, "at": "q = (1/9, 0, 0)", "equivalent_wavevectors": 6, "frequency_cm-1": 58, "speed_km_per_s": 6.6, "lifetime_ps": 35, "percent_of_heat": 9.4}, {"branch": 3, "at": "q = (1/9, 0, 1/5)", "equivalent_wavevectors": 12, "frequency_cm-1": 66, "speed_km_per_s": 5.9, "lifetime_ps": 15, "percent_of_heat": 5.3}, {"branch": 1, "at": "q = (1/9, 0, 1/5)", "equivalent_wavevectors": 12, "frequency_cm-1": 36, "speed_km_per_s": 3.1, "lifetime_ps": 54, "percent_of_heat": 5.3}, {"branch": 3, "at": "q = (0, 0, 1/5)", "equivalent_wavevectors": 2, "frequency_cm-1": 36, "speed_km_per_s": 4.6, "lifetime_ps": 87, "percent_of_heat": 3.6}, {"branch": 4, "at": "q = (1/9, 1/9, 0)", "equivalent_wavevectors": 6, "frequency_cm-1": 98, "speed_km_per_s": 6.0, "lifetime_ps": 13, "percent_of_heat": 2.1}, {"branch": 5, "at": "q = (2/9, 0, 1/5)", "equivalent_wavevectors": 12, "frequency_cm-1": 115, "speed_km_per_s": 5.5, "lifetime_ps": 8.7, "percent_of_heat": 2.0}, {"branch": 2, "at": "q = (1/9, 0, 2/5)", "equivalent_wavevectors": 12, "frequency_cm-1": 55, "speed_km_per_s": 2.9, "lifetime_ps": 30, "percent_of_heat": 2.0}], "heat_capacity_weighted_anharmonic_linewidth_percent_of_frequency": 1.4, "cubic_forces_at_classical_thermal_displacements_percent_of_harmonic": 12, "four_phonon_percent_of_heat_carrying_phonons_scattering": 4, "tunnelling_percent_of_conductivity": 3}, "structure": {"cell": {"a": 4.98, "c": 8.719}, "sites": [["Co", "2b", 0, 0, 0], ["Ir", "2c", "1/3", "2/3", 0.25], ["As", "2d", "2/3", "1/3", 0.25], ["O", "12i", 0.0165, 0.3623, 0.6344]], "relaxed_in": "r²SCAN+U (U = 2.3 eV on Co)", "starting_structure": "a calculated one from the Alexandria database"}, "ground_state": {"method": "r²SCAN+U", "program": "dft", "energy_above_hull_meV_per_atom": 61, "magnetic_order": "ferrimagnetic", "kind_of_order_is_decided_in_this_method": false}, "notes_on_the_results": {"notes": ["In r²SCAN+U the crystal has no gap, or one of under 0.1 eV. Heat that electrons carry, which is most of a good metal's, is left out, and so is their scattering of phonons. In our test, InAs, InSb and black phosphorus, whose calculated gaps are under 0.1 eV, came within 13% of their measured conductivities. Cu, TiC and θ-TaN came within 15% of the lattice's part in published calculations that have that scattering, but W was 4 times as high. Al was about 2 to 3.5 times as high as published even without it. TiN, HfN, TaC and NbC, which were checked for their high values, were 4 to 9 times as high as published lattice parts.", "The conductivity would be 4% higher without four-phonon scattering, and unchanged in the relaxation-time approximation.", "Our own correction for the longest sound waves, which phono3py's mesh samples poorly, gives 16% of the conductivity.", "The grains' walls are taken to scatter every phonon. The conductivity in grains includes 0.27 W/(m K) of tunnelling, which was calculated again with the walls' scattering added to the modes' widths. The values by axis within one grain include tunnelling.", "By the fitted force constants, the lowest optical mode at Γ is 81 cm⁻¹, moving the atoms mostly perpendicular to c, with 56% of its kinetic energy on Ir, 22% on O and 21% on As; and the lowest mode of the waves that double the cell, at A, is 54 cm⁻¹, moving the atoms mostly perpendicular to c, with 49% of its kinetic energy on Ir, 22% on O and 19% on As. A mode can be low because its atoms are heavy, so these shares needn't show which atom is held most loosely.", "A separate calculation of its harmonic spectrum, by frozen waves, found no imaginary mode at its own wavevectors.", "The remaining notes are on the crystal's structure and ground state.", "The magnetic order is undecided, since the lowest states are too close to rank with confidence.", "The Co and Ir ions lie on a symmetry axis and, by a rough count from the net moment, may have their d level partly filled, and no run started from a Jahn–Teller distortion that alternates from ion to ion. So r²SCAN+U could have missed a gap that needs such a distortion, or an order of the orbitals or charges.", "The crystal comes out as a metal with its U, which suits insulators: a U favours moments, and an order of charges or orbitals that would open a gap can be missed."]}, "run_times": {"this_property": ["Drawing of randomly displaced supercells: 3 s on 4 vCPUs (AMD EPYC).", "r²SCAN+U single point, 82 runs (spin-polarised): from 50 s (54 atoms, 3×3×3 k-mesh) to 5.8 min (90 atoms, 48 k-points) on 16 vCPUs, summing to 3.1 h.", "phono3py and FourPhonon, phonon Boltzmann transport with three-phonon scattering and randomly sampled four-phonon processes, after a fit of force constants to given forces (18 atoms, 405 three-phonon q-points): 5.0 min on 16 vCPUs (AMD EPYC).", "Together these used 50 vCPU-hours."]}}